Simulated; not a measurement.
{"material": "amorphous Ge₄₀As₂₅S₃₅", "nominal_atomic_percent": {"As": 25.0, "Ge": 40.0, "S": 35.0}, "how_its_cells_were_made": "A learned potential (a NEP) cooled 6 melts of about 100 atoms (starting temperature 1200 K) at 0.7 K/ps, under 0.3 GPa, and another, PET-MAD, annealed them. VASP, in r²SCAN+rVV10 without spin, then relaxed each glass's atoms and volume at 0 K. The melts were cooled under a load, which was chosen to bring six trial glasses near their measured densities. So fast a quench leaves more disorder than a real glass has, and the composition may really crystallise or unmix.", "cell": "Number 3 of 6. One cell's values scatter about the glass's.", "atoms_in_the_cell": {"As": 24, "Ge": 39, "S": 34}, "structure": {"method": "A learned potential's quench, last relaxed in r²SCAN+rVV10 by our DFT code.", "cubic_cell_side_angstrom": 13.285, "positions_angstrom": {"As": [[12.13, 11.78, 7.64], [5.93, 1.94, 3.02], [6.72, 8.91, 11.98], [9.77, 9.23, 9.81], [10.81, 3.28, 6.28], [9.14, 9.51, 12.22], [9.28, 3.22, 2.71], [7.21, 6.43, 12.07], [9.6, 1.7, 11.67], [7.48, 2.62, 12.5], [9.53, 7.05, 12.69], [12.92, 13.27, 5.74], [4.63, 4.2, 11.36], [1.03, 1.84, 6.73], [10.95, 1.42, 2.96], [7.73, 2.63, 4.62], [10.66, 0.98, 5.39], [8.17, 1.92, 8.2], [9.45, 3.34, 9.76], [7.13, 9.69, 7.59], [5.29, 5.05, 9.08], [7.39, 6.24, 9.59], [4.23, 1.9, 10.43], [11.45, 2.5, 8.56]], "Ge": [[0.32, 11.22, 2.16], [2.41, 8.63, 4.55], [0.2, 6.88, 1.65], [5.86, 0.86, 11.91], [1.24, 11.58, 13.06], [8.59, 0.24, 9.95], [2.58, 1.92, 4.77], [0.57, 11.71, 9.41], [6.75, 6.2, 2.78], [6.7, 11.62, 0.73], [6.55, 4.78, 4.77], [6.84, 9.58, 4.29], [5.94, 2.7, 8.79], [2.19, 4.68, 11.28], [12.59, 6.4, 7.88], [12.72, 4.42, 9.38], [6.39, 8.48, 9.59], [8.81, 7.21, 1.79], [8.93, 5.26, 7.53], [1.21, 3.42, 13.24], [12.15, 9.58, 6.2], [2.23, 8.84, 7.62], [12.89, 10.79, 11.44], [3.96, 4.19, 4.62], [12.95, 2.81, 3.21], [0.82, 5.78, 5.95], [12.8, 6.69, 12.16], [12.01, 8.61, 10.68], [5.85, 11.79, 7.33], [13.1, 3.6, 5.53], [5.74, 13.07, 4.13], [1.98, 0.52, 11.97], [3.81, 0.28, 7.48], [7.82, 1.68, 1.45], [3.65, 4.81, 2.14], [3.75, 8.7, 1.01], [10.66, 9.33, 2.9], [4.01, 10.31, 10.81], [10.29, 11.72, 9.51]], "S": [[2.4, 9.66, 12.43], [5.54, 11.19, 2.93], [1.57, 3.78, 9.34], [6.81, 12.44, 10.74], [4.95, 13.18, 0.39], [8.57, 12.9, 1.44], [5.69, 5.03, 1.2], [4.21, 8.14, 9.88], [5.14, 9.74, 6.4], [0.48, 7.18, 4.23], [2.55, 6.5, 1.06], [7.28, 6.33, 6.23], [3.19, 2.95, 0.97], [8.51, 9.44, 2.09], [5.42, 7.88, 3.37], [5.05, 2.13, 6.79], [13.04, 4.39, 1.51], [10.56, 7.07, 3.21], [11.22, 12.27, 11.47], [0.08, 1.57, 12.91], [2.58, 10.82, 8.81], [1.28, 1.27, 3.03], [1.21, 10.24, 5.84], [1.09, 0.5, 9.79], [2.21, 9.77, 2.5], [7.25, 12.6, 5.67], [3.06, 5.55, 6.2], [11.92, 4.65, 11.42], [10.56, 6.89, 7.06], [3.57, 13.1, 5.07], [12.03, 9.72, 1.21], [10.82, 10.75, 4.54], [13.24, 8.42, 8.7], [1.54, 6.77, 11.08]]}}, "density": {"method": "The volume that VASP's r²SCAN+rVV10 gave after the learned potential's quench.", "known_error": "It was about 4% under the measured density in 32 chalcogenide glasses and films.", "g_per_cm3": 4.05}, "thermal_conductivity": {"method": "Calculated by the harmonic theory of Allen and Feldman, in r²SCAN+rVV10 without spin, by our plane-wave PAW DFT code. That relaxed the cell's atoms again at its volume, to 0.003 eV/Å, and found its force constants by perturbation theory, at 300 eV and Γ. They were interpolated to 4×4×4 wavevectors, with the long-ranged forces of the Born charges. A mode's diffusivity sums its couplings to the others by the heat flux, and we gave that sum's delta function a Gaussian's standard deviation of 0.57 meV, which is four spacings of the lower half of the modes. The modes have Bose–Einstein statistics, and the structure is frozen at every temperature. Anharmonicity, the long free paths of sound waves, any electrons' heat and a film's interfaces are left out.", "known_error": "It usually reads low, and it failed its check on changes. For about 35 chalcogenide glasses and films at room temperature, it gave a median of about 0.75 of the measured value, and 0.6 to 1.15 for eight in ten. Most bulk selenides read about 0.7, as did Ge₂Sb₂Te₅, the best-measured film, while one laboratory's films and two Te-rich glasses mostly read high. It followed the changes among bulk Ge–Ga–Se glasses, but among like tellurides it did worse than assuming none. Other temperatures are unchecked, and many such glasses soften or crystallise below 600 K.", "at_300_k_w_per_m_k": 0.249, "along_x_y_and_z_at_300_k_w_per_m_k": [0.251, 0.228, 0.27], "by_temperature_w_per_m_k": {"100 K": 0.21, "150 K": 0.231, "200 K": 0.241, "250 K": 0.246, "300 K": 0.249, "400 K": 0.253, "500 K": 0.254, "600 K": 0.255}}, "dielectric_response": {"method": "Perturbation theory in r²SCAN+rVV10 by our DFT code, on one shifted k-point, with the ions' part from the harmonic modes at Γ. One soft mode can dominate that part in a cell.", "known_error": "These weren't checked against measurements, and defect levels in a quenched cell's gap can inflate them. In 99 chalcogenide cells the electronic constant was a median 6% above that of a method in VASP, and the static one 9%. In this cell, the program warned that the k-points may be too few for this response.", "electronic_dielectric_constant": 10.8, "static_dielectric_constant": 17.0, "mean_born_charges_e": {"As": -0.21, "Ge": 2.01, "S": -2.15}}, "run_times": ["r²SCAN+rVV10 relaxation, perturbation theory with a field and Allen–Feldman sums in our DFT code (97 atoms): 617 s on 16 vCPUs (AMD EPYC)."]}